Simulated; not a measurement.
{"molecule": "ZrF2(NH2)", "what": "The cross section and rate for the ionisation of amidodifluorozirconium by electrons, with its polarisability, in the gas", "formula": "H2F2NZr", "ligands": {"NH2": "amido"}, "about": "Each species is calculated as one molecule in vacuum, in its lowest form found. Molecules are chosen to fill series, and some have never been made.", "series": ["The ions of MF2(NH2), in the gas", "The ions of Zr(NH2)X2, in the gas", "The ions of ZrF2X, in the gas", "The ions of ZrFₙ(NH2), in the gas", "The ions of ZrF₃₋ₙ(NH2)ₙ, in the gas"], "method": {"structure": "The lowest form found of the neutral, a doublet, from starts that the learned potential OrbMol-v2 proposed. It was relaxed in ωB97X-D3(BJ), in PySCF.", "cross_section": "The binary-encounter-Bethe (BEB) model of Kim and Rudd (Phys. Rev. A 50, 3954), a formula with no fitted constant, on the binding and kinetic energies of Hartree–Fock orbitals from PySCF 2.15.1. Those are in def2-TZVP. The level with the largest share (100%) of the orbital that ωB97X-D3(BJ)'s ion lacks is moved to ωB97M-V's vertical ionisation energy, as is any that lies above that, and the others keep Hartree–Fock's energies, which are often too deep. The rates depend strongly on those levels, so they're rougher than the peak. It's the total over all the ions that a collision gives, but leaves out excitation followed by autoionisation. Orbitals of like energies are listed together. Atoms beyond Ne have that basis uncontracted, and SBKJC core potentials, after Huo and Kim (Chem. Phys. Lett. 319, 576). Ionisation from those cores is left out.", "on_G₀W₀'s_levels": "The same sum, on ωB97X-D3(BJ)'s orbitals in that basis, with their binding energies from PySCF's G₀W₀ (density-fitted, by analytic continuation), and with no level moved. Each estimates a band of the photoelectron spectrum, without spin–orbit coupling, though beyond about 20 eV a real band often breaks up into satellites. Levels that DFT puts deeper than 40 eV only keep DFT's energies, and are marked so. A level's make-up is Löwdin's, in the free atoms' orbitals. Each spin has levels of its own, which only roughly stand for the ion's multiplets.", "dipole_and_polarisability": "ωB97M-V without its VV10 term, in PySCF, with all electrons in x2c-TZVPPall and diffuse functions. The polarisability is the electronic part alone, from the dipole in small static fields."}, "checks_against_measurements": ["On 1 measured peak cross section of a transition metal's compound, BEB on Hartree–Fock's levels is off by 0.30 Å² (2.0%), but that is too few to judge. BEB on G₀W₀'s levels is off by 9.7%.", "The rates, and the cross sections away from the peak, aren't checked.", "On 23 measured first photoelectron bands of transition metals' compounds (mostly closed shells), G₀W₀ is off by a mean of 0.25 eV (2.6%) and at most 0.7 eV, which passes the limit of 5% that was set beforehand. Their deeper levels aren't checked.", "On 16 measured polarisabilities (of hydrides, halides, three metallocenes and OsO4), ωB97M-V is off by a mean of 0.31 Å³ (3.6%), which passes the limit of 6% that was set beforehand, as do its trends. It had no case like this one, so this counts as unchecked."], "vertical_ionisation_energy_eV": {"ωB97M-V": 7.21, "PBE0-D3(BJ)": 7.27, "r²SCAN-D4": 7.22, "B2GP-PLYP-D3(BJ)": 7.22, "CCSD(T)": 7.24}, "Hartree–Fock_orbitals_[binding_eV,kinetic_eV,electrons]": [[8.1, 28.8, 1, "moved to the ionisation energy"], [11.1, 36.4, 1], [11.4, 38.5, 1], [14.7, 48.5, 2], [16.5, 82.2, 4], [16.9, 75.5, 6], [17.7, 80.2, 2], [17.8, 43.5, 2], [30.1, 50.6, 2], [38.7, 84.5, 2], [40.1, 79.1, 1], [40.4, 87.4, 1], [40.7, 42.1, 1], [42.5, 40.5, 1], [43.0, 67.6, 1], [43.4, 59.2, 1], [44.4, 64.4, 2], [69.2, 27.7, 2], [422.9, 601.9, 2], [714.3, 1013.4, 4]], "BEB_cross_section_Å²": {"8 eV": 0.122, "10 eV": 0.433, "12 eV": 0.763, "15 eV": 1.35, "20 eV": 2.72, "30 eV": 5.12, "50 eV": 7.37, "70 eV": 8.19, "100 eV": 8.38, "200 eV": 7.21, "500 eV": 4.54, "1000 eV": 2.84}, "its_peak": {"eV": 92, "Å²": 8.39}, "BEB_rate_coefficient_for_Maxwellian_electrons_m³_per_s": {"kT = 2 eV": {"value": 4.7e-16, "with_the_methods'_highest_and_lowest_ionisation_energies": [4.5e-16, 4.7e-16]}, "kT = 3 eV": {"value": 2.4e-15, "with_the_methods'_highest_and_lowest_ionisation_energies": [2.4e-15, 2.4e-15]}, "kT = 5 eV": {"value": 1.2e-14, "with_the_methods'_highest_and_lowest_ionisation_energies": [1.2e-14, 1.2e-14]}, "kT = 10 eV": {"value": 5.4e-14, "with_the_methods'_highest_and_lowest_ionisation_energies": [5.4e-14, 5.4e-14]}}, "on_G₀W₀'s_levels": {"G₀W₀_levels_[binding_eV,kinetic_eV,electrons,make-up]": [[7.1, 27.9, 1, "64% Zr 4d, 33% Zr 5s"], [10.5, 38.8, 2, "86% N 2p"], [13.4, 57.7, 2, "54% N 2p, 29% F 2p"], [14.4, 83.5, 4, "97% F 2p"], [14.8, 69.9, 2, "67% F 2p"], [14.9, 79.0, 4, "87% F 2p"], [15.5, 79.8, 2, "87% F 2p"], [16.8, 36.9, 2, "62% N 2p, 30% H 1s"], [26.3, 51.3, 2, "60% N 2s, 29% H 1s"], [33.9, 100.8, 2, "76% F 2s, 20% Zr 4p"], [35.0, 103.2, 2, "82% F 2s"], [37.0, 41.6, 1, "100% Zr 4p"], [38.1, 42.6, 2, "93% Zr 4p"], [38.1, 45.0, 1, "85% Zr 4p"], [39.2, 49.3, 2, "76% Zr 4p"], [61.1, 27.8, 2, "98% Zr 4s", "DFT's"], [391.8, 601.4, 2, "100% N 1s", "DFT's"], [672.9, 1012.9, 4, "100% F 1s", "DFT's"]], "BEB_cross_section_Å²": {"8 eV": 0.138, "10 eV": 0.461, "12 eV": 0.897, "15 eV": 1.64, "20 eV": 3.59, "30 eV": 6.3, "50 eV": 8.82, "70 eV": 9.67, "100 eV": 9.78, "200 eV": 8.3, "500 eV": 5.17, "1000 eV": 3.22}, "its_peak": {"eV": 88, "Å²": 9.83}, "BEB_rate_coefficient_for_Maxwellian_electrons_m³_per_s": {"kT = 2 eV": 5.5e-16, "kT = 3 eV": 2.9e-15, "kT = 5 eV": 1.5e-14, "kT = 10 eV": 6.7e-14}, "agreement": "Its first level, at 7.14 eV, is 1% below ωB97M-V's vertical ionisation energy. Its peak is 17% above that on Hartree–Fock's levels, and its rate at kT = 3 eV is 21% above theirs."}, "in_ωB97M-V": {"dipole_moment_D": 2.31, "mean_polarisability_Å³": 8.65}, "atoms_in_ωB97X-D3(BJ)_Å": "Zr 0.000 0.000 0.000; F 0.049 -1.887 -0.360; F -0.044 1.374 -1.343; N -0.004 0.586 1.939; H -0.034 1.541 2.274; H 0.023 -0.027 2.745", "run_times": ["ωB97X-D3(BJ) relaxations of a neutral species, with its vibrations, and its single points in four functionals and with spin–orbit coupling, and its ions at that structure, its Hartree–Fock orbitals and its dipole in small fields, in PySCF (6 atoms): 398 s on 4 vCPUs (AMD EPYC).", "ωB97X-D3(BJ) single points of a neutral and its cation, with the neutral's Hartree–Fock orbitals and G0W0 levels, in PySCF (6 atoms): 47 s on 4 vCPUs (Intel Xeon)."]}